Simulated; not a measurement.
{"film": "amorphous Ga–Zn oxide (Ga:Zn = 2:1)", "defect": "one added H", "method": "Plane-wave PAW DFT in VASP 6.6.1, with the potentials In_d, Ga_d_GW, Zn, O and H, at 450 eV, in a periodic amorphous cell of about 72 metal atoms, made self-consistent at the one k-point (¼, ¼, ¼). Each run begins with a rough one in PBEsol, which in a charged cell gives a BRMIX warning, as it starts from neutral atoms. Every run is a single point at a structure that r²SCAN relaxed in our DFT code, in a cell that a learned potential had quenched. A defect's structure is a minimum from a search about one site. It needn't be the lowest there, nor its charge the stable one. The cell has one defect for about 100 O, and a uniform background cancels any charge. Its O are matched to the perfect film's by the least movement, which also names any vacant site, and a distance from the defect is from the nearest of that site and its H. r²SCAN and LAK are meta-GGAs, and HSE06 is a screened hybrid. A quadrupole coupling, as NMR sees it, is C_Q = eQV_zz/h, where V_zz is the largest principal value in size of the electric field gradient at the nucleus, with the atoms at rest and no spin. η is that tensor's asymmetry, from 0 to 1, and near 1 the sign of C_Q means little. Q is 2.85783 for ²H, −25.58 for ¹⁷O, 772 for ¹¹⁵In, 107 for ⁷¹Ga and 122 for ⁶⁷Zn, in mb (Pyykkö, Mol. Phys. 116, 1328, 2018), the last good to 8%. The cores are frozen, so their polarisation is left out. The atoms described are any H, any hydroxyl's O, the nearest metal to any H on metal and, where electrons are trapped, the nearby metal or pair of metals whose spheres gain most s electrons in r²SCAN. Beside an H, those must also match the metals that hold the electrons in our DFT code. If that leaves no O or no metal, the most changed one is added, which is that within 4 Å whose 1s level the defect moves most, up or down. In, Ga and Zn count as bonded to O within 2.65, 2.35 and 2.5 Å, and to H within 2.45, 2.2 and 2.25, and H to O within 1.3.", "film's_making": "The film is modelled by 8 cubic, periodic and stoichiometric cells of 168 atoms, with no surface and no hydrogen of their own. A learned potential cooled each from a melt, at 10 K/ps from 1,900 to 700 K, at no pressure. r²SCAN relaxed the cells to zero pressure, though a cube keeps a shear stress of about 1 GPa, and aged them: it put a vacancy (neutral, and +2) or a proton at each O, or a hydride beside each metal atom, relaxed, undid that and relaxed again, and kept any form that was over 0.04 eV lower with no O–O or metal–metal bond. A wider search can still find lower ones. A sputtered or ALD film isn't made so, and its structure may differ.", "known_errors": "Against PySCF's r²SCAN with all electrons in 11 small molecules, the gradients at In, Ga and Zn were on average 10 to 12% too small with the usual potentials, and 2 to 4% with semicore ones, which free the next s and p shells. With either they were about 4% too small at O, and 3% too large at H. In four cells of amorphous InGaZnO₄, semicore potentials raised In's by 10%, Ga's by 9% and Zn's by 4%. No value here is corrected for that. In five defects' cells with the usual potentials, a cutoff of 600 eV or four k-points moved an element's in r²SCAN by under 1% on average. No larger cell was tried, and no second code has repeated a film.", "lab_check": "Against seven measured couplings of Zn, Ga and O in crystalline oxides and hydroxides, r²SCAN's median miss was 20%, which misses our bar of 15%, LAK's 20% and HSE06's 18%. r²SCAN's were 20 to 26% too small at three Ga, 43% at the one Zn, and up to 17% too large at three O. With semicore potentials, which we tried afterwards, its median miss was 18%. We found none at In or H, or in a film.", "series": "Quadrupole couplings: added H atoms in amorphous Ga–Zn oxide (Ga:Zn = 2:1)", "cell": {"name": "cell 6, site 79", "atoms_with_no_defect": "Ga48 Zn24 O96", "side_Å": 12.84, "film's_density_g/cm³": 5.08}, "charge": "+1", "hydrogen_is": "a hydroxyl", "atoms_within_4_Å_of_the_defect_or_described_below,_by_their_numbers_in_this_cell,_xyz_in_Å": "H 168: 0.00 0.00 0.00; O 121: -0.74 -0.33 -0.55; O 79: 0.82 1.59 1.19; Ga 6: -0.50 -2.23 -0.82; Zn 49: -2.32 0.31 0.76; Zn 68: -0.85 0.71 -2.38; O 91: 2.49 -1.05 0.38; Ga 40: 2.52 0.75 0.86; O 136: -1.42 0.00 2.50; O 157: 0.39 -2.89 0.56; Ga 35: -0.09 1.20 2.90; O 137: -2.21 2.26 0.71; O 106: 3.26 0.96 -0.90; O 155: 0.76 1.47 -3.10; O 109: 0.26 -2.59 -2.45; O 73: -1.98 2.23 -2.09; Ga 24: 1.08 3.41 0.72; O 165: -1.93 -0.72 -3.08; Zn 53: 2.31 -2.95 0.81; Ga 42: 3.61 -0.90 -1.07; O 139: -2.22 -2.98 -1.07; Ga 8: -1.77 3.41 -0.70; O 152: -3.70 -1.01 0.81", "nuclei": [{"nucleus": "²H of atom 168", "is": "a hydroxyl's H", "neighbours_(and_how_many_O_each_metal_has)": "nearest O at 0.974 and 2.15 Å; its O has Ga at 1.94 Å (4 O), Zn at 2.11 Å (4 O), Zn at 2.14 Å (4 O)", "C_Q_MHz": {"r²SCAN": 0.274, "LAK": 0.274, "HSE06": 0.275}, "η": {"r²SCAN": 0.01, "LAK": 0.01, "HSE06": 0.01}}, {"nucleus": "¹⁷O of atom 121", "is": "a hydroxyl's O", "neighbours_(and_how_many_O_each_metal_has)": "Ga at 1.94 Å (4 O), Zn at 2.11 Å (4 O), Zn at 2.14 Å (4 O); H at 0.974 Å", "from_the_defect_Å": 0.97, "in_the_perfect_film": "Ga at 1.81 Å (4 O), Zn at 1.93 Å (4 O), Zn at 1.93 Å (4 O)", "moved_from_there_Å": 0.05, "in_the_perfect_film_in_r²SCAN": {"C_Q_MHz": 5.09, "η": 0.47}, "C_Q_MHz": {"r²SCAN": -5.38, "LAK": -5.59, "HSE06": -5.43}, "η": {"r²SCAN": 0.49, "LAK": 0.44, "HSE06": 0.51}}, {"nucleus": "⁶⁷Zn of atom 49", "is": "the most changed metal within 4 Å", "neighbours": "O at 1.91, 1.96, 1.98 and 2.14 Å; nearest metal Ga at 3.17 Å", "from_the_defect_Å": 2.46, "in_the_perfect_film": "O at 1.93, 1.98, 1.99 and 2.02 Å; nearest metal Ga at 3.16 Å", "moved_from_there_Å": 0.23, "in_the_perfect_film_in_r²SCAN": {"C_Q_MHz": 12.1, "η": 0.39}, "C_Q_MHz": {"r²SCAN": -22.3, "LAK": -22.5, "HSE06": -23.4}, "η": {"r²SCAN": 0.89, "LAK": 0.89, "HSE06": 0.85}}], "other_atoms_within_4_Å": {"columns": "the atom (and its neighbours), its distance from the defect in Å, C_Q in MHz in the perfect film in r²SCAN, the same here in r²SCAN, LAK and HSE06, and η here in r²SCAN", "rows": ["O 79 (Ga3) 2.15 6.22 5.10 4.81 5.25 0.33", "Ga 6 (4 O) 2.43 20.8 -18.4 -18.5 -19.5 0.46", "Zn 68 (4 O) 2.62 -15.9 20.8 21.2 21.5 0.73", "O 91 (Ga2Zn) 2.73 5.27 4.75 4.35 4.98 0.86", "Ga 40 (4 O) 2.77 19.5 18.2 18.3 18.6 0.84", "O 136 (Ga2Zn) 2.87 5.30 5.22 4.86 5.40 0.84", "O 157 (GaZn2) 2.97 5.71 5.24 4.80 5.42 0.85", "Ga 35 (4 O) 3.14 -21.5 -22.7 -22.7 -23.6 0.85", "O 137 (Ga2Zn) 3.24 4.98 5.02 4.67 5.23 0.28", "O 106 (Ga3) 3.51 5.56 5.47 5.06 5.68 0.42", "O 155 (Ga2Zn) 3.51 5.28 5.03 4.64 5.22 0.31", "O 109 (Ga3) 3.58 5.17 5.27 4.96 5.41 0.79", "O 73 (Ga2Zn) 3.64 5.56 5.64 5.24 5.86 0.12", "Ga 24 (4 O) 3.65 -14.9 -16.3 -16.2 -16.9 0.48", "O 165 (Ga2Zn) 3.71 5.71 5.42 5.05 5.59 0.52", "Zn 53 (4 O) 3.83 -14.9 -14.7 -14.8 -15.2 0.67", "Ga 42 (4 O) 3.87 24.1 23.4 23.3 23.9 0.87", "O 139 (Ga3) 3.87 5.99 6.34 5.90 6.55 0.22", "Ga 8 (4 O) 3.90 -11.4 -12.2 -12.1 -12.7 0.57", "O 152 (GaZn2) 3.92 5.34 5.58 5.20 5.69 0.51"]}, "run_times": ["r²SCAN ground state, with core levels and field gradients, in VASP, 2 runs (168 to 169 atoms): 411 to 552 s each on 16 vCPUs (Intel Xeon).", "LAK ground state, with core levels and field gradients, in VASP (169 atoms): 760 s on 16 vCPUs (Intel Xeon).", "HSE06 ground state, with core levels and field gradients, in VASP (169 atoms): 3,897 s on 16 vCPUs (AMD EPYC)."]}